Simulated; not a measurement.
{"formula": "Zn3In2O6", "space_group": "P2_1/m", "property": "elastic stiffness", "method": {"name": "r²SCAN, from the stresses under strains of about 1% with the atoms relaxed, at 0 K", "program": "dft", "known_error": "In our tests of r²SCAN on semiconductors and insulators without moments, the bulk modulus was typically 6% from the measured one (167 crystals), and the shear modulus 4%, mostly too high (57)."}, "notes": ["The constants are the independent ones, in Voigt's notation, with x along a and y in the plane of a and b.", "The first three moduli are a polycrystal's, as Hill's means of Reuss's and Voigt's bounds, and they give the sound speeds and the Debye temperature. The hydrostatic bulk modulus is a single crystal's, in the limit of zero pressure. The minimum conductivity is Cahill's estimate of what vibrations alone would carry in the same solid fully disordered, at high temperature, and isn't the crystal's.", "An elastically stable crystal can still have unstable vibrations.", "The remaining notes are on the crystal's structure and ground state.", "The gap of an oxide of Zn, Cd, In or tetravalent Sn in r²SCAN is often half the real one."], "structure": {"cell": {"a": 5.84, "b": 6.751, "c": 14.114, "beta": 97.89}, "sites": [["Zn", "2e", 0.2312, 0.25, 0.2131], ["Zn", "2e", 0.3548, 0.25, 0.5907], ["Zn", "4f", 0.1343, 0.0009, 0.4097], ["Zn", "4f", 0.2599, 0.5036, 0.7862], ["In", "2a", 0, 0, 0], ["In", "2e", 0.4984, 0.25, 0.9985], ["In", "2e", 0.6306, 0.25, 0.4019], ["In", "2e", 0.7533, 0.25, 0.7665], ["O", "2e", 0.1879, 0.25, 0.0725], ["O", "2e", 0.3001, 0.25, 0.4283], ["O", "2e", 0.3918, 0.25, 0.7465], ["O", "2e", 0.5768, 0.25, 0.2491], ["O", "2e", 0.6956, 0.25, 0.5986], ["O", "2e", 0.8061, 0.25, 0.9201], ["O", "4f", 0.0763, 0.0139, 0.2552], ["O", "4f", 0.1881, 0.0031, 0.5725], ["O", "4f", 0.308, 0.5031, 0.9268]], "relaxed_in": "r²SCAN", "starting_structure": "a calculated one from the Alexandria database"}, "values": {"bulk_modulus_GPa": 144, "shear_modulus_GPa": 42.3, "young_modulus_GPa": 116, "poisson_ratio": 0.37, "elastically_stable": true, "elastic_constants_GPa": {"C11": 235, "C12": 149, "C13": 116, "C22": 238, "C23": 115, "C33": 142, "C44": 47.9, "C55": 47.8, "C66": 43.8, "C15": 5.8, "C25": -5.2, "C35": -0.6, "C46": -5.7}, "density_g_per_cm3": 6.29, "hydrostatic_bulk_modulus_GPa": 135, "bulk_modulus_bounds_GPa": [135, 153], "shear_modulus_bounds_GPa": [41.1, 43.5], "universal_anisotropy_index": 0.42, "bulk_over_shear_modulus": 3.4, "young_moduli_along_x_y_z_GPa": [119, 121, 72.8], "linear_compressibilities_along_x_y_z_per_TPa": [0.96, 0.94, 5.5], "longitudinal_sound_speed_km_per_s": 5.65, "transverse_sound_speed_km_per_s": 2.6, "mean_sound_speed_km_per_s": 2.92, "debye_temperature_K": 375, "minimum_lattice_thermal_conductivity_W_per_m_K": 1.1}, "ground_state": {"method": "r²SCAN", "program": "dft", "energy_above_hull_meV_per_atom": 40, "magnetic_order": "none"}, "run_times": {"this_property": ["r²SCAN relaxation in a fixed cell for the elastic constants, 9 runs (44 atoms, 40 k-points): from 28 s (4 steps) to 52 s (5 steps) on 16 vCPUs (AMD EPYC), summing to 6.2 min."]}}